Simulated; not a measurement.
{"formula": "C10H14Cu2I2N4Se2", "space_group": "P2_1/c", "property": "point defect", "of": {"defect": "Se vacancy"}, "method": {"name": "r²SCAN+rVV10 supercell at one k-point, searched from several starting structures in PBEsol, corrected for its size, and set against HSE06's band edges", "program": "VASP 6.6.1, with our DFT code for the band edges and the permittivity, and pydefect 0.10.1 for the correction", "known_error": "Seven anion vacancies' levels were 0.6 eV from measured ones on average; formation energies were 0.5 eV off for Schottky and Frenkel pairs, nearly all in halides, and a like calculation of neutral oxygen vacancies was 0.8 eV off."}, "notes": ["Charges from +2 to −2 were calculated, in a supercell of 136 atoms whose images lie 11.1 Å apart. There, at one mean-value k-point, away from Γ, VASP relaxed seven defect structures with PBEsol, and then, with r²SCAN+rVV10, the best at each charge that the defect held. A relaxation stops, often at its first step in the second functional, once it is predicted to gain under 4 meV more in the first or 8 meV in the second, and that gain is counted. One that runs out of steps may have up to 50 meV left. The size correction (after Kumagai and Oba) uses a static permittivity of 4.5 to 5.1 by axis.", "The remaining notes are on the crystal's structure and ground state.", "r²SCAN binds monovalent Cu in halides too weakly against divalent Cu and the metal, by 0.3 to 0.5 eV for each Cu atom in our tests against measurement. So it makes the real CuCl, CuBr and CuI unstable, and halides with less Cu too stable.", "r²SCAN+rVV10 puts Cu's and Ag's filled d levels too high, so such a compound's gap is typically 0.6 to 1.1 eV too narrow, and can close."], "caution": "Some of these results are doubtful; see the notes after them.", "structure": {"cell": {"a": 9.788, "b": 10.547, "c": 7.909, "beta": 102.94}, "sites": [["Cu", "4e", 0.0642, 0.1213, 0.0348], ["C", "4e", 0.0485, 0.5316, 0.9493], ["C", "4e", 0.2384, 0.1262, 0.4576], ["C", "4e", 0.295, 0.5443, 0.1259], ["C", "4e", 0.4098, 0.0313, 0.6495], ["C", "4e", 0.4634, 0.2432, 0.5334], ["N", "4e", 0.1905, 0.0152, 0.5072], ["N", "4e", 0.3733, 0.1358, 0.5443], ["H", "4e", 0.0135, 0.5117, 0.8108], ["H", "4e", 0.0518, 0.634, 0.9702], ["H", "4e", 0.2768, 0.634, 0.182], ["H", "4e", 0.4188, 0.171, 0.0765], ["H", "4e", 0.4331, 0.7234, 0.8864], ["H", "4e", 0.4719, 0.243, 0.8996], ["H", "4e", 0.5136, 0.0214, 0.7307], ["Se", "4e", 0.1381, 0.2454, 0.3057], ["I", "4e", 0.209, 0.591, 0.5619]], "relaxed_in": "r²SCAN+rVV10", "starting_structure": "a measured one from the Crystallography Open Database"}, "values": {"stable_charges": null, "transition_levels": null, "formation_energy_with_fermi_level_at_valence_band_top_eV": null, "formation_energy_with_fermi_level_in_mid_gap_eV": null}, "ground_state": {"method": "r²SCAN+rVV10", "program": "our DFT code", "energy_above_hull_meV_per_atom": 210, "magnetic_order": "none"}, "notes_on_the_results": {"notes": ["The band edges are HSE06's, by our DFT code, 3.5 eV apart. Aligned by the mean electrostatic potential, HSE06's valence-band top lies 0.61 eV below r²SCAN+rVV10's, and its conduction-band bottom 0.35 eV above r²SCAN+rVV10's, whose gap is 2.59 eV with the supercell's settings. These values leave out spin–orbit coupling, which narrows the ground state's gap by 0.08 eV. Unless it is said below, a deep level stays put while those edges move, so its depth changes by that edge's shift.", "The defect's levels aren't settled, since at a charge of +1 and −2 a run didn't finish or didn't settle.", "The study goes on without counting those runs of the defect, so none of the numbers below is settled. That leaves no calculated state at a charge of +1 and −2, though one there may be stable. It may lie far lower, so any formation energy below may be far too high, and any charge beyond those that were calculated is a guess. The states that are counted give no level in the gap.", "At a charge of 0, its nearest C (at first 1.86 Å away) moves about 0.4 Å inwards.", "Formation energy, not settled: 1.70 eV with the Fermi level in mid-gap (1.70 eV at the valence-band top and 1.70 eV at the conduction-band bottom), with a chemical potential, counted from the element at 0 K, of −0.22 eV for Se, in equilibrium with elemental C, solid CuSe from our own calculations, solid NH₃ from the Materials Project, solid CH₄ from the Materials Project and solid Cu₃Se₂ from the Materials Project. By these energies the crystal can't form from H₂, I₂ and N₂ at 1000 K and 1 bar (−0.71 eV for H, −1.06 eV for I and −1.03 eV for N), so, of the growths that its competing phases allow, the one that needs the least of those gases is taken, whether or not it is the best. Under the conditions that favour it least, it costs 0.10 eV more. These energies put the crystal 210 meV per atom above its competing phases of other formulas, so it is taken as level with them, which narrows the chemical potentials' range or fixes them.", "At a charge of +1 and −2 at least one starting structure didn't settle, or rearranged the whole cell, and is left out."]}, "run_times": {"this_property": ["Our DFT code, r²SCAN single point, 2 runs (68 atoms): 11 s (12 k-points) and 23 s (48 k-points) on 16 vCPUs (AMD EPYC).", "Our DFT code, r²SCAN single point with band energies, 4 runs (68 atoms): from 15 s (12 k-points, bands at 17 k-points) to 41 s (12 k-points, bands at 63 k-points) on 16 vCPUs (AMD EPYC), summing to 98 s.", "Our DFT code, HSE06 single point with band energies (68 atoms, 12 k-points, bands at 2 k-points): 5.5 min on 32 vCPUs (AMD EPYC).", "Our DFT code, r²SCAN DFPT Γ-point phonons, permittivity and Born charges with their ground state (68 atoms, 24 k-points, further k-points of its own for the field's response): 7.0 min on 16 vCPUs (AMD EPYC).", "pydefect, finite-size charge corrections, 5 runs: 2 to 3 s each on 4 vCPUs (AMD EPYC), summing to 11 s.", "Its runs, timed or not, include those on the perfect crystal, and any on an element, but not those behind its hull of competing phases."]}}